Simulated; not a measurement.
{"formula": "La2HfO5", "space_group": "Pnma", "property": "dielectric response", "method": {"name": "r²SCAN perturbation theory, at 0 K", "program": "dft", "known_error": "In our tests against measurements, in r²SCAN, electronic permittivities under 5, in transition metals' compounds, were typically 10% off (4 crystals), and static ones from 20 to 40 were 16% off (20, mostly measured at room temperature)."}, "notes": ["The indices and the reflectance, at normal incidence, hold well below the gap and above the vibrations, and the polarisability is by Clausius and Mossotti's relation. A single permittivity is a mean over directions, and the single index and the reflectance follow from the mean electronic permittivity. The principal indices are listed lowest first, and the birefringence is their spread.", "Tensors have x along a and y in the plane of a and b, and a Born tensor is that of the atom at its site's listed position, with a row for each direction of the field. An element's sites are numbered in the structure's order.", "The listed frequencies are harmonic, at Γ and transverse, with each degenerate set given once. Stability away from Γ wasn't calculated.", "The values leave out spin–orbit coupling.", "The remaining notes are on the crystal's structure and ground state.", "The gap in r²SCAN is typically 20 to 30% too narrow, by our tests."], "caution": "The crystal's structure or ground state is in some doubt; see the notes after the results.", "values": {"static_permittivity": 23.2, "electronic_permittivity": 4.16, "ionic_permittivity": 19.0, "refractive_index": 2.04, "principal_refractive_indices": [2.032, 2.035, 2.05], "birefringence": 0.018, "reflectance_below_the_gap": 0.117, "electronic_polarisability_Å3_per_formula_unit": 15.2, "static_permittivity_tensor": [[28.1, 0, 0], [0, 19.4, 0], [0, 0, 22.2]], "electronic_permittivity_tensor": [[4.14, 0, 0], [0, 4.2, 0], [0, 0, 4.13]], "born_charges_e": [{"site": "La1", "mean": 4.1, "tensor": [[3.82, 0, 0.26], [0, 4.49, 0], [0.23, 0, 3.98]]}, {"site": "La2", "mean": 4.18, "tensor": [[4.07, 0, -0.69], [0, 4.2, 0], [-0.69, 0, 4.28]]}, {"site": "Hf", "mean": 5.02, "tensor": [[5.39, 0, 0.24], [0, 4.84, 0], [0.2, 0, 4.84]]}, {"site": "O1", "mean": -2.53, "tensor": [[-2.4, 0, 0.89], [0, -2.19, 0], [0.87, 0, -2.99]]}, {"site": "O2", "mean": -2.72, "tensor": [[-2.94, 0, -0.35], [0, -2.58, 0], [-0.5, 0, -2.63]]}, {"site": "O3", "mean": -2.79, "tensor": [[-3.13, 0, -0.17], [0, -2.44, 0], [-0.06, 0, -2.8]]}, {"site": "O4", "mean": -2.59, "tensor": [[-1.82, 0, -0.28], [0, -4.0, 0], [-0.31, 0, -1.94]]}, {"site": "O5", "mean": -2.69, "tensor": [[-3.0, 0, 0.7], [0, -2.32, 0], [0.57, 0, -2.74]]}], "infrared_active_frequencies_cm-1": [57, 72, 86, 94, 98, 103, 110, 111, 115, 125, 148, 195, 209, 223, 242, 266, 271, 272, 283, 300, 315, 318, 321, 340, 344, 379, 409, 417, 435, 442, 501, 525, 527, 579, 592, 620, 637], "permittivity_that_each_adds": [0.01, 0.0, 0.01, 1.09, 0.0, 1.23, 0.01, 0.25, 3.87, 0.56, 1.24, 0.22, 0.02, 0.04, 1.83, 0.0, 2.57, 1.16, 2.68, 0.03, 0.03, 0.1, 0.0, 0.31, 0.59, 0.35, 0.24, 0.1, 0.06, 0.0, 0.0, 0.05, 0.35, 0.01, 0.0, 0.02, 0.01], "other_optical_frequencies_cm-1": [55, 56, 56, 64, 66, 67, 70, 94, 100, 107, 109, 115, 115, 124, 124, 125, 135, 137, 158, 173, 198, 217, 227, 229, 232, 239, 259, 268, 277, 278, 278, 282, 287, 299, 315, 317, 343, 351, 367, 367, 368, 396, 409, 412, 436, 440, 440, 450, 527, 548, 553, 599, 634, 634, 656, 660], "highest_polar_longitudinal_frequency_cm-1": 659}, "structure": {"cell": {"a": 7.744, "b": 3.899, "c": 16.476}, "sites": [["La", "4c", 0.1156, 0.25, 0.083], ["La", "4c", 0.1339, 0.25, 0.7433], ["Hf", "4c", 0.1211, 0.25, 0.4291], ["O", "4c", 0.2834, 0.25, 0.3322], ["O", "4c", 0.3486, 0.25, 0.498], ["O", "4c", 0.3942, 0.25, 0.6733], ["O", "4c", 0.4097, 0.25, 0.9657], ["O", "4c", 0.4112, 0.25, 0.151]], "relaxed_in": "r²SCAN", "starting_structure": "a calculated one from the Alexandria database"}, "ground_state": {"method": "r²SCAN", "program": "dft", "energy_above_hull_meV_per_atom": 27, "magnetic_order": "none"}, "notes_on_the_results": {"notes": ["Of the 19.0 that the ions add to the mean permittivity, 3.87 comes from the vibration at 115 cm⁻¹ (kinetic energy 65% La and 29% O), 2.68 from that at 283 cm⁻¹ (70% O, 19% La and 11% Hf) and 2.57 from that at 271 cm⁻¹ (56% O, 28% Hf and 16% La). The lowest vibration that adds 0.1 or more is at 94 cm⁻¹ (68% La and 29% Hf), and adds 1.09. The polar vibrations' mean frequency, weighted by what each adds and taken over inverse squares, is 156 cm⁻¹.", "The lowest optical vibration's kinetic energy is 72% La and 19% Hf, and the highest one's 95% O.", "The structure's symmetry forbids piezoelectricity.", "The remaining notes are on the crystal's structure and ground state.", "Learned potentials relaxed some other structures of this formula and put them higher, and DFT didn't calculate them, so one may still be lower."]}, "run_times": {"this_property": ["r²SCAN DFPT Γ-point phonons, permittivity and Born charges with their ground state (32 atoms, 20 k-points, further k-points of its own for the field's response): 2.3 min on 16 vCPUs (AMD EPYC)."]}}